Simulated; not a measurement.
{"film": "amorphous Al₂SiO₅", "guest": "Cr", "method": "Plane-wave PAW DFT in our DFT code, at Γ, in fixed periodic cells with one added atom of the guest. Many starts were proposed by a learned potential, and r²SCAN found every structure here, with a cutoff of 330 eV, coarse grids and a held total spin. Energies are single points at those structures, with a free spin and the program's search for lower electronic states, in r²SCAN, r²SCAN+rVV10 and PBEsol at 570 eV, and in HSE06 and DD-PBE0 at 510 eV. (The cutoffs are smooth, and the program's warnings quote their upper ends, 10% higher.) Another method may prefer another site, spin or path than r²SCAN's. DD-PBE0 is PBE0 with 1/ε∞ of exact exchange, here 0.39. A full shell with a wide gap was tested for a magnetic state only in r²SCAN. There is no spin–orbit coupling, and no thermal or zero-point term. A cell's highest filled and lowest empty Kohn–Sham levels are given where they lie at the guest, shifted for its images, which can put them outside the gap.", "cells": "The film is modelled by 6 periodic cells, with no surface, which were chosen from 8 for a low energy, a wide gap and few dangling bonds. First the learned potential PET-MAD-S 1.6 quenched them from the melt at a median rate of about 70 K/ps, with springs to keep hot anions from pairing. r²SCAN, in an earlier build of our DFT code, then aged each by keeping whichever of over 100 local disturbances lowered it, and r²SCAN+rVV10 relaxed it to zero stress. This record uses 2 of them.", "check_against_measurements": "We found no measured energy of solution or charge level to check these against. Ten ions' bonds in silica, two silicate glasses and As₂Se₃ were a mean of 3.7% from those in X-ray absorption, and mostly too long, which missed our mark of 3%. The measured ions have compensating charges nearby, which these lack, and six are in a glass of another composition.", "known_errors": "Cells scatter by a median 0.14 eV, and in 10 trials another seed's first search moved the stablest energy by a mean of 0.15 eV (each about 6% of a typical one), and at worst by 0.65 eV. In cells four times as large, 9 energies at charge +1 moved by a mean of 0.02 eV (about 1%), 16 at +2 by 0.10 eV (2%), and 10 at higher charges by 0.25 eV (5%), and at worst by 0.53 eV. About a tenth of charged sites have a potential that is centred away from the guest, and can be further off. VASP's r²SCAN, at the same structures, differed from 21 energies of solution by a mean of 0.04 eV (1.5%). A search twice as hard found a site over 0.1 eV lower for 16 of 81 charges, and ended that much higher for 3. Real films have rarer and deeper sites, and other defects, than a few small cells do, and their density may differ.", "film_alone": {"atoms_in_a_cell": {"Al": 28, "O": 70, "Si": 14}, "density_g_per_cm3": 2.85, "r²SCAN_permittivity_at_Γ_as_a_median_of_three_cells": {"static": 6.53, "optical": 2.55}, "gap_at_Γ_eV": {"r²SCAN": 4.64, "r²SCAN+rVV10": 4.55, "PBEsol": 3.92, "HSE06": 5.75, "DD-PBE0": 7.94}}, "definitions": "An energy of solution is that of moving one atom from its own crystal (antiferromagnetic bcc Cr, relaxed in each semilocal method on a dense mesh), or from the vacuum, to the lowest site found in a cell. Any electrons go to or from the middle of that method's gap. A real contact sets another Fermi level, and each eV higher adds the charge × 1 eV, so a negative energy needn't mean that the metal dissolves. A charge is the whole cell's, and needn't be the guest's oxidation state. Its images are corrected by Kumagai and Oba's scheme. Charges from 0 to +3 were tried. A learned potential relaxed over 100 starts in a cell, in its voids and its bonds, and at each charge r²SCAN relaxed the lowest few and some others. In cell 1 r²SCAN also started from low sites found there for W, Ta and Ga. In cell 2 r²SCAN also started from low sites found there for Ir, Ti and Ni. The guest replaces no atom, so a slow reaction with the film could end lower. A charge has values only if r²SCAN leaves no loose electron, hole or spin in the film in at least half of the cells, though the film's own bonds may take up or give a pair of electrons. A level under 0 or over the gap lies in a band. Two of the film's atoms count as bonded up to 0.33 Å over their covalent radii's sum, unless both are Si, Ge, B or P and they share two or more N, O or C neighbours. A bond is listed as broken or made only if their distance also changes by over 0.5 Å, and a metal's contacts with metals, Si or Ge aren't listed.", "stablest_charge_at_mid-gap": {"r²SCAN": "+2", "r²SCAN+rVV10": "+2", "PBEsol": "+2", "HSE06": "+2", "DD-PBE0": "+2"}, "its_mean_energy_of_solution_eV": {"from_its_crystal": {"r²SCAN": 0.11, "r²SCAN+rVV10": -0.06, "PBEsol": 0.95}, "from_the_free_atom": {"r²SCAN": -3.38, "r²SCAN+rVV10": -3.81, "PBEsol": -3.8, "HSE06": -3.71, "DD-PBE0": -4.3}}, "references'_moments_μB": {"the_free_atom": 6.0, "an_atom_of_its_crystal": {"r²SCAN": 2.4, "r²SCAN+rVV10": 2.4, "PBEsol": 0.0}}, "mean_charge_levels_over_the_valence_edge_eV": {"r²SCAN": {"+3/+2": 1.08, "+2/+1": 3.05, "+1/0": 3.67}, "r²SCAN+rVV10": {"+3/+2": 1.07, "+2/+1": 3.04, "+1/0": 3.66}, "PBEsol": {"+3/+2": 0.96, "+2/+1": 2.68, "+1/0": 3.37}, "HSE06": {"+3/+2": 1.59, "+2/+1": 4.03, "+1/0": 4.52}, "DD-PBE0": {"+3/+2": 2.7, "+2/+1": 5.48, "+1/0": 5.9}}, "methods_agree_on": {"the_stablest_charge": true, "the_sign_from_its_crystal": false, "the_sign_from_the_free_atom": true}, "by_charge": {"0": {"mean_from_its_crystal_eV": {"r²SCAN": 2.19, "r²SCAN+rVV10": 2.09, "PBEsol": 3.07}, "mean_from_the_free_atom_eV": {"r²SCAN": -1.3, "r²SCAN+rVV10": -1.66, "PBEsol": -1.67, "HSE06": -0.91, "DD-PBE0": -0.86}, "r²SCAN_lowest_sites": {"cell 1": {"film's_bonds_changed": {"broken": {"Al–O": 1, "Si–O": 1}, "made": {"Al–O": 2}}, "neighbours_Å": "O 2.11, O 2.30, Si 2.37, O 2.44, O 2.54, O 2.60", "guest's_Bader_charge_e": 1.12, "cell's_moment_μB": 4.0, "guest's_Hirshfeld_moment_μB": 3.92, "highest_filled_level": {"over_the_film's_valence_edge_eV": 2.53, "share_on_the_guest": 0.82}, "lowest_empty_level": {"over_the_film's_valence_edge_eV": 4.13, "share_on_the_guest": 0.38}}, "cell 2": {"from_its_crystal_eV": 2.12, "film's_bonds_changed": {"broken": {"Al–O": 4, "Si–O": 2}, "made": {"Al–O": 1, "Si–O": 1}}, "neighbours_Å": "O 2.00, O 2.03, O 2.06, O 2.15", "guest's_Bader_charge_e": 1.44, "cell's_moment_μB": 4.0, "guest's_Hirshfeld_moment_μB": 3.67, "lowest_empty_level": {"over_the_film's_valence_edge_eV": 3.86, "share_on_the_guest": 0.73}}}}, "+1": {"mean_from_its_crystal_eV": {"r²SCAN": 0.84, "r²SCAN+rVV10": 0.7, "PBEsol": 1.67}, "mean_from_the_free_atom_eV": {"r²SCAN": -2.65, "r²SCAN+rVV10": -3.04, "PBEsol": -3.08, "HSE06": -2.55, "DD-PBE0": -2.79}, "r²SCAN_lowest_sites": {"cell 1": {"charge_correction_in_that_eV": 0.24, "film's_bonds_changed": {"broken": {"Al–O": 3}, "made": {"Al–O": 2, "Si–O": 1}}, "neighbours_Å": "O 2.06, O 2.16, O 2.41, O 2.60, O 2.62", "guest's_Bader_charge_e": 0.99, "cell's_moment_μB": 5.0, "guest's_Hirshfeld_moment_μB": 4.36, "highest_filled_level": {"over_the_film's_valence_edge_eV": 3.14, "share_on_the_guest": 0.69}}, "cell 2": {"from_its_crystal_eV": 0.92, "charge_correction_in_that_eV": 0.29, "film's_bonds_changed": "none", "neighbours_Å": "O 1.98, O 1.99, O 2.20, O 2.45", "guest's_Bader_charge_e": 0.95, "cell's_moment_μB": 5.0, "guest's_Hirshfeld_moment_μB": 4.17, "highest_filled_level": {"over_the_film's_valence_edge_eV": 2.22, "share_on_the_guest": 0.58}}}}, "+2": {"mean_from_its_crystal_eV": {"r²SCAN": 0.11, "r²SCAN+rVV10": -0.06, "PBEsol": 0.95}, "mean_from_the_free_atom_eV": {"r²SCAN": -3.38, "r²SCAN+rVV10": -3.81, "PBEsol": -3.8, "HSE06": -3.71, "DD-PBE0": -4.3}, "r²SCAN_lowest_sites": {"cell 1": {"charge_correction_in_that_eV": 0.96, "film's_bonds_changed": {"broken": {"Al–O": 3}, "made": {"Al–O": 2, "Si–O": 1}}, "neighbours_Å": "O 2.00, O 2.06, O 2.09, O 2.17", "guest's_Bader_charge_e": 1.5, "cell's_moment_μB": 4.0, "guest's_Hirshfeld_moment_μB": 3.7, "highest_filled_level": {"over_the_film's_valence_edge_eV": 0.31, "share_on_the_guest": 0.87}, "lowest_empty_level": {"over_the_film's_valence_edge_eV": 2.57, "share_on_the_guest": 0.75}}, "cell 2": {"from_its_crystal_eV": 0.04, "charge_correction_in_that_eV": 1.01, "film's_bonds_changed": {"broken": {"Al–O": 4, "Si–O": 1}, "made": {"Al–O": 2, "Si–O": 1}}, "guest's_Bader_charge_e": 1.51, "cell's_moment_μB": 4.0, "guest's_Hirshfeld_moment_μB": 3.67, "highest_filled_level": {"over_the_film's_valence_edge_eV": 0.43, "share_on_the_guest": 0.83}, "lowest_empty_level": {"over_the_film's_valence_edge_eV": 2.68, "share_on_the_guest": 0.77}}}}}, "doubts": ["The cells are too small for a higher charge, which may be stabler."], "run_times": ["the guest's starting places, by geometry alone, 2 runs: 7 to 14 s each on 4 vCPUs (AMD EPYC 9755).", "relaxations with a learned potential, and not DFT, 16 runs (113 atoms): 6 to 19 s each on one shared H100.", "relaxations at each charge, in r²SCAN at the searches' cutoff, in our DFT code, 2 runs (113 atoms): 208 to 233 s each on one H100.", "relaxations at each charge, in r²SCAN at the searches' cutoff, in our DFT code, 10 runs (113 atoms): 571 to 1,966 s each on 4 vCPUs (AMD EPYC 9755).", "single points in r²SCAN, then r²SCAN+rVV10, then PBEsol, with the search for lower states, in our DFT code, 10 runs (112 to 113 atoms): 40 to 348 s each on 8 vCPUs (AMD EPYC, AMD EPYC 9755).", "single points in HSE06, then DD-PBE0, with the search for lower states, in our DFT code, 2 runs (112 atoms): 13 to 15 s each on one H200.", "relaxations of the film with the guest taken out, in r²SCAN at the searches' cutoff, in our DFT code, 2 runs (112 atoms): 257 to 264 s each on 4 vCPUs (AMD EPYC 9755).", "single points in r²SCAN, with the search for lower states, in our DFT code (112 atoms): 63 s on 8 vCPUs (AMD EPYC 9755).", "single points in HSE06, then DD-PBE0, with the search for lower states, in our DFT code, 8 runs (113 atoms): 28 to 36 s each on one H100.", "the free atom in r²SCAN, in our DFT code (1 atoms): 26 s on 8 vCPUs (AMD EPYC).", "the free atom in r²SCAN+rVV10, in our DFT code (1 atoms): 35 s on 8 vCPUs (AMD EPYC).", "the free atom in PBEsol, in our DFT code (1 atoms): 19 s on 8 vCPUs (AMD EPYC).", "the free atom in HSE06, in our DFT code (1 atoms): 29 s on 8 vCPUs (AMD EPYC).", "the free atom in DD-PBE0, in our DFT code (1 atoms): 64 s on 8 vCPUs (AMD EPYC 9755).", "the guest's own crystal, relaxed in r²SCAN, in our DFT code (2 atoms): 11 s on 8 vCPUs (AMD EPYC).", "the guest's own crystal, relaxed in r²SCAN+rVV10, in our DFT code (2 atoms): 11 s on 8 vCPUs (AMD EPYC).", "the guest's own crystal, relaxed in PBEsol, in our DFT code (2 atoms): 16 s on 8 vCPUs (AMD EPYC)."]}